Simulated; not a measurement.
{"series": "Sb on B's site in cubic BN, at each charge, as a scatterer of heat", "what_changes": "the charge", "about": "These values are gathered from the members' own records, and the series may have further members that aren't given here. A pair of members is compared in the methods that have both. The methods disagree on it if two put it in opposite orders, each by more than any stated margin, and it's otherwise too close to tell if one is within that margin. Signs are counted likewise. A percentage is null where the mean size is within the margin. Agreement between methods doesn't show that they're right.", "quantities": [{"quantity": "the thermal resistivity that 1e20 defects per cm³ add at 300 K, in m K/kW", "methods_and_checks": ["Each value is from VASP's force constants in that method, our T-matrix for one defect, and phono3py's Boltzmann equation, with our own sum over the three lowest branches. HSE06 and PBEsol take part of their force constants from r²SCAN, so the three aren't independent. Scattering by free carriers is left out, and for dopants that give them the measured added resistivity is typically four times r²SCAN's. For other impurities r²SCAN's is typically off by a factor of 1.6, either way. Both missed our pass mark of 1.5. Defects nearly always lower the conductivity, so the tally of signs says little here."], "members": [{"member": "a charge of +2", "r²SCAN": 2.2, "HSE06": 2.07, "PBEsol": 2.09}, {"member": "a charge of +1", "r²SCAN": 2.7, "HSE06": 2.48, "PBEsol": 2.71}, {"member": "a charge of 0", "r²SCAN": 3.78, "HSE06": 3.42, "PBEsol": 3.38}], "agreement": {"all methods": {"on_each_member's_sign": {"agree": 3, "disagree": 0}, "on_each_pair's_order": {"agree": 3, "disagree": 0}}, "HSE06 against r²SCAN": {"on_each_member's_sign": {"agree": 3, "disagree": 0}, "on_each_pair's_order": {"agree": 3, "disagree": 0}, "mean_difference": -0.237, "mean_absolute_difference_as_percent_of_the_mean_size": 8.2, "mean_absolute_difference_in_changes_between_members_as_percent_of_their_mean_size": 14.6}, "PBEsol against r²SCAN": {"on_each_member's_sign": {"agree": 3, "disagree": 0}, "on_each_pair's_order": {"agree": 3, "disagree": 0}, "mean_difference": -0.167, "mean_absolute_difference_as_percent_of_the_mean_size": 6.0, "mean_absolute_difference_in_changes_between_members_as_percent_of_their_mean_size": 25.9}}}, {"quantity": "the fall in the conductivity, as a mean over directions, at 300 K with 1e20 defects per cm³, in per cent", "methods_and_checks": ["Each value is from VASP's force constants in that method, our T-matrix for one defect, and phono3py's Boltzmann equation, with our own sum over the three lowest branches. HSE06 and PBEsol take part of their force constants from r²SCAN, so the three aren't independent. Scattering by free carriers is left out, and for dopants that give them the measured added resistivity is typically four times r²SCAN's. For other impurities r²SCAN's is typically off by a factor of 1.6, either way. Both missed our pass mark of 1.5. Defects nearly always lower the conductivity, so the tally of signs says little here."], "members": [{"member": "a charge of +2", "r²SCAN": 63.4, "HSE06": 64.5, "PBEsol": 63.9}, {"member": "a charge of +1", "r²SCAN": 68.0, "HSE06": 68.5, "PBEsol": 69.6}, {"member": "a charge of 0", "r²SCAN": 74.9, "HSE06": 75.0, "PBEsol": 74.1}], "agreement": {"margin": 1.0, "all methods": {"on_each_member's_sign": {"agree": 3, "disagree": 0}, "on_each_pair's_order": {"agree": 3, "disagree": 0}}, "HSE06 against r²SCAN": {"on_each_member's_sign": {"agree": 3, "disagree": 0}, "on_each_pair's_order": {"agree": 3, "disagree": 0}, "mean_difference": 0.567, "mean_absolute_difference_as_percent_of_the_mean_size": 0.8, "mean_absolute_difference_in_changes_between_members_as_percent_of_their_mean_size": 8.7}, "PBEsol against r²SCAN": {"on_each_member's_sign": {"agree": 3, "disagree": 0}, "on_each_pair's_order": {"agree": 3, "disagree": 0}, "mean_difference": 0.433, "mean_absolute_difference_as_percent_of_the_mean_size": 1.4, "mean_absolute_difference_in_changes_between_members_as_percent_of_their_mean_size": 20.9}}}, {"quantity": "the guest's mean stiffness against being moved alone, as a change in per cent from that of the atom that it replaces", "methods_and_checks": ["Each value is from VASP's force constants in that method, our T-matrix for one defect, and phono3py's Boltzmann equation, with our own sum over the three lowest branches. HSE06 and PBEsol take part of their force constants from r²SCAN, so the three aren't independent. Scattering by free carriers is left out, and for dopants that give them the measured added resistivity is typically four times r²SCAN's. For other impurities r²SCAN's is typically off by a factor of 1.6, either way. Both missed our pass mark of 1.5."], "members": [{"member": "a charge of +2", "r²SCAN": 67.0, "HSE06": 64.0, "PBEsol": 60.0}, {"member": "a charge of +1", "r²SCAN": 42.0, "HSE06": 41.0, "PBEsol": 33.0}, {"member": "a charge of 0", "r²SCAN": 38.0, "HSE06": 37.0, "PBEsol": 33.0}], "agreement": {"margin": 2.0, "all methods": {"on_each_member's_sign": {"agree": 3, "disagree": 0}, "on_each_pair's_order": {"agree": 2, "disagree": 0, "too_close_to_tell": 1}}, "HSE06 against r²SCAN": {"on_each_member's_sign": {"agree": 3, "disagree": 0}, "on_each_pair's_order": {"agree": 3, "disagree": 0}, "mean_difference": -1.67, "mean_absolute_difference_as_percent_of_the_mean_size": 3.4, "mean_absolute_difference_in_changes_between_members_as_percent_of_their_mean_size": 6.9}, "PBEsol against r²SCAN": {"on_each_member's_sign": {"agree": 3, "disagree": 0}, "on_each_pair's_order": {"agree": 2, "disagree": 0, "too_close_to_tell": 1}, "mean_difference": -7.0, "mean_absolute_difference_as_percent_of_the_mean_size": 14.3, "mean_absolute_difference_in_changes_between_members_as_percent_of_their_mean_size": 13.8}}}]}